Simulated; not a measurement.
{"material": "amorphous Al₀.₇Sm₀.₃O₁.₅ on GaN", "family": "amorphous insulators on GaN and silicon carbide", "design": {"channel": "GaN", "host": "Al", "guest": "Sm", "share": 0.3, "nitrogen": 0}, "what": "one periodic stack of amorphous Al₀.₇Sm₀.₃O₁.₅ and GaN(0001), with two interfaces", "formula": "Al35Ga120Sm15H18N120O84", "method": "Quenched from the melt with the learned potential PET-MAD, and partly relaxed in r²SCAN (our DFT code) with the channel's inner planes held. The barriers use this stack's line-up, HSE06 edges for the channel, and dielectric-dependent PBE0 edges for the vibrating glass. The channel is two mirrored halves, whose backs are capped with hydrogen and face each other across a gap.", "check_against_measurements": {"summary": "Barriers for holes were compared with 18 photoemission values from three groups, mostly of simple oxides on GaN. A change of insulator within one group's values was 0.63 eV off, against 1.03 eV for predicting no change, but among the metal oxides alone it was hardly better than predicting no change. Barriers for electrons failed the same check (1.6 eV off, no better than no change), and oxynitrides, the interface's own dipole and the other properties are unchecked.", "properties": {"barrier for holes": {"bar": "missed, with an error in a change of 0.63 eV, where 0.5 was allowed and predicting no change gives 1.03", "least_change_taken_as_resolved": "0.65 eV"}}, "failed": {"barrier for electrons": "an error in a change of 1.63 eV, against a bar of 0.50 and 1.60 for predicting no change"}}, "known_limit": "Against 12 measured cases on GaN and SiC, ten of this method's conduction edges were within about 0.8 eV, as often high as low. MgO's was about 3 eV too low, and that of an oxide of Al and Ti 1.5 eV too high. So a change in the barrier for electrons between insulators was no better than predicting none. Where our DFT code holds a lanthanide's 4f shell in the core, it uses pslibrary's PAW files with an added f projector. That projector was set by agreement with VASP, so a repeat in VASP isn't wholly independent.", "caveats": ["The learned potential treated Sm as Y. DFT has Sm with its 4f shell in the core, so the edges leave out any 4f levels.", "By our own rule, a cell is partly crystallised if its cations' strongest Bragg peak is over half a perfect crystal's. Glassy ones have 0.15 to 0.4 of it, and some lie between.", "The hybrid's gaps of these glasses can miss those of real films by about 2 eV either way. Silica's is 9.9 eV against a measured 8.9 (Afanas'ev and Stesmans, 2000), and MgO's barriers on GaN are 2.3 eV for holes and 0.1 for electrons, against a measured 1.2 and 2.8 (Supardan and colleagues, 2019)."], "against_photoemission": "This very pair wasn't compared. In the check's Al₂O₃ on GaN, the insulator's conduction edge over the channel's valence edge is 0.13 eV above the median of 3 series of measurements (whose values span 0.8 eV), and the barrier for holes is within 0.1 eV of the median of 2 series of measurements (whose values span 0.8 eV). This design may miss by another amount.", "quench_ps": 13.8, "partly_crystallised": false, "strongest_bragg_peak_of_the_cations": 0.203, "barriers_ev": {"electrons": 3.064, "holes": 0.365}, "r2scan_gap_at_one_k_point_ev": 1.342, "largest_force_left_ev_angstrom": 0.397, "structure_from_learned_potential": {"lattice_angstrom": [[9.567, 5.524, 0.0], [-9.567, 5.524, 0.0], [0.0, 0.0, 47.269]], "sites_fractional": [["Ga", 0.9977, 0.508, 0.5954], ["Ga", 0.168, 0.8363, 0.5963], ["Ga", 0.0064, 0.0023, 0.5939], ["Ga", 0.1646, 0.3347, 0.59], ["Ga", 0.3365, 0.6705, 0.5915], ["Ga", 0.3365, 0.17, 0.596], ["Ga", 0.5009, 0.4985, 0.5935], ["Ga", 0.6697, 0.8326, 0.5914], ["Ga", 0.5053, 0.0014, 0.5944], ["Ga", 0.6797, 0.334, 0.5914], ["Ga", 0.8279, 0.6644, 0.5918], ["Ga", 0.8361, 0.1672, 0.5931], ["N", 0.1697, 0.6719, 0.581], ["N", 0.3356, 0.0025, 0.5822], ["N", 0.1737, 0.1708, 0.5795], ["N", 0.3354, 0.5016, 0.5796], ["N", 0.5028, 0.8352, 0.5792], ["N", 0.5064, 0.333, 0.5817], ["N", 0.6624, 0.6635, 0.5786], ["N", 0.8378, 0.9997, 0.5797], ["N", 0.6687, 0.1628, 0.5791], ["N", 0.837, 0.5063, 0.5779], ["N", 0.0002, 0.8323, 0.5813], ["N", 0.999, 0.3405, 0.58], ["Ga", 0.1662, 0.6673, 0.5392], ["Ga", 0.3336, 0.0002, 0.5398], ["Ga", 0.168, 0.1666, 0.5384], ["Ga", 0.3342, 0.5006, 0.5381], ["Ga", 0.5005, 0.834, 0.5382], ["Ga", 0.5005, 0.3328, 0.5392], ["Ga", 0.6659, 0.6659, 0.5378], ["Ga", 0.8343, 0.0002, 0.5385], ["Ga", 0.6667, 0.1654, 0.5382], ["Ga", 0.8344, 0.501, 0.5377], ["Ga", 0.0005, 0.8332, 0.5392], ["Ga", 0.9989, 0.3349, 0.5386], ["N", 0.0, 0.5, 0.5251], ["N", 0.1667, 0.8333, 0.5251], ["N", 0.0, 0.0, 0.5251], ["N", 0.1667, 0.3333, 0.5251], ["N", 0.3333, 0.6667, 0.5251], ["N", 0.3333, 0.1667, 0.5251], ["N", 0.5, 0.5, 0.5251], ["N", 0.6667, 0.8333, 0.5251], ["N", 0.5, 0.0, 0.5251], ["N", 0.6667, 0.3333, 0.5251], ["N", 0.8333, 0.6667, 0.5251], ["N", 0.8333, 0.1667, 0.5251], ["Ga", 0.0, 0.5, 0.4837], ["Ga", 0.1667, 0.8333, 0.4837], ["Ga", 0.0, 0.0, 0.4837], ["Ga", 0.1667, 0.3333, 0.4837], ["Ga", 0.3333, 0.6667, 0.4837], ["Ga", 0.3333, 0.1667, 0.4837], ["Ga", 0.5, 0.5, 0.4837], ["Ga", 0.6667, 0.8333, 0.4837], ["Ga", 0.5, 0.0, 0.4837], ["Ga", 0.6667, 0.3333, 0.4837], ["Ga", 0.8333, 0.6667, 0.4837], ["Ga", 0.8333, 0.1667, 0.4837], ["N", 0.1667, 0.6667, 0.4701], ["N", 0.3333, 1.0, 0.4701], ["N", 0.1667, 0.1667, 0.4701], ["N", 0.3333, 0.5, 0.4701], ["N", 0.5, 0.8333, 0.4701], ["N", 0.5, 0.3333, 0.4701], ["N", 0.6667, 0.6667, 0.4701], ["N", 0.8333, 1.0, 0.4701], ["N", 0.6667, 0.1667, 0.4701], ["N", 0.8333, 0.5, 0.4701], ["N", 0.0, 0.8333, 0.4701], ["N", 1.0, 0.3333, 0.4701], ["Ga", 0.1667, 0.6667, 0.4287], ["Ga", 0.3333, 1.0, 0.4287], ["Ga", 0.1667, 0.1667, 0.4287], ["Ga", 0.3333, 0.5, 0.4287], ["Ga", 0.5, 0.8333, 0.4287], ["Ga", 0.5, 0.3333, 0.4287], ["Ga", 0.6667, 0.6667, 0.4287], ["Ga", 0.8333, 1.0, 0.4287], ["Ga", 0.6667, 0.1667, 0.4287], ["Ga", 0.8333, 0.5, 0.4287], ["Ga", 0.0, 0.8333, 0.4287], ["Ga", 1.0, 0.3333, 0.4287], ["N", 0.0, 0.5, 0.4152], ["N", 0.1667, 0.8333, 0.4152], ["N", 0.0, 0.0, 0.4152], ["N", 0.1667, 0.3333, 0.4152], ["N", 0.3333, 0.6667, 0.4152], ["N", 0.3333, 0.1667, 0.4152], ["N", 0.5, 0.5, 0.4152], ["N", 0.6667, 0.8333, 0.4152], ["N", 0.5, 0.0, 0.4152], ["N", 0.6667, 0.3333, 0.4152], ["N", 0.8333, 0.6667, 0.4152], ["N", 0.8333, 0.1667, 0.4152], ["Ga", 0.0, 0.5, 0.3738], ["Ga", 0.1667, 0.8333, 0.3738], ["Ga", 0.0, 0.0, 0.3738], ["Ga", 0.1667, 0.3333, 0.3738], ["Ga", 0.3333, 0.6667, 0.3738], ["Ga", 0.3333, 0.1667, 0.3738], ["Ga", 0.5, 0.5, 0.3738], ["Ga", 0.6667, 0.8333, 0.3738], ["Ga", 0.5, 0.0, 0.3738], ["Ga", 0.6667, 0.3333, 0.3738], ["Ga", 0.8333, 0.6667, 0.3738], ["Ga", 0.8333, 0.1667, 0.3738], ["N", 0.1667, 0.6667, 0.3603], ["N", 0.3333, 1.0, 0.3603], ["N", 0.1667, 0.1667, 0.3603], ["N", 0.3333, 0.5, 0.3603], ["N", 0.5, 0.8333, 0.3603], ["N", 0.5, 0.3333, 0.3603], ["N", 0.6667, 0.6667, 0.3603], ["N", 0.8333, 1.0, 0.3603], ["N", 0.6667, 0.1667, 0.3603], ["N", 0.8333, 0.5, 0.3603], ["N", 0.0, 0.8333, 0.3603], ["N", 1.0, 0.3333, 0.3603], ["H", 0.3333, 1.0, 0.3387], ["H", 0.1667, 0.1667, 0.3387], ["H", 0.3333, 0.5, 0.3387], ["H", 0.5, 0.8333, 0.3387], ["H", 0.6667, 0.6667, 0.3387], ["H", 0.6667, 0.1667, 0.3387], ["H", 0.8333, 0.5, 0.3387], ["H", 0.0, 0.8333, 0.3387], ["H", 1.0, 0.3333, 0.3387], ["Ga", 0.0029, 0.5022, 0.9997], ["Ga", 0.1726, 0.833, 0.0002], ["Ga", 0.0048, 0.0051, 0.0007], ["Ga", 0.1628, 0.3348, 0.9992], ["Ga", 0.3343, 0.6668, 0.0011], ["Ga", 0.3322, 0.1683, 0.9991], ["Ga", 0.4982, 0.5001, 0.9997], ["Ga", 0.6718, 0.8383, 0.0006], ["Ga", 0.5037, 0.0009, 0.0007], ["Ga", 0.6691, 0.3362, 0.0074], ["Ga", 0.8371, 0.6735, 0.9991], ["Ga", 0.8389, 0.1715, 0.0013], ["N", 0.1676, 0.6649, 0.0145], ["N", 0.3383, 0.0047, 0.0131], ["N", 0.1689, 0.1707, 0.0138], ["N", 0.3323, 0.4994, 0.0138], ["N", 0.5035, 0.8347, 0.0142], ["N", 0.5005, 0.3341, 0.0132], ["N", 0.6673, 0.6679, 0.0127], ["N", 0.8376, 0.004, 0.0144], ["N", 0.6681, 0.1681, 0.014], ["N", 0.8351, 0.5058, 0.0131], ["N", 0.0057, 0.8364, 0.0134], ["N", 0.9982, 0.3369, 0.015], ["Ga", 0.167, 0.6664, 0.0552], ["Ga", 0.3337, 0.0007, 0.0547], ["Ga", 0.1667, 0.1674, 0.0548], ["Ga", 0.3324, 0.4996, 0.0548], ["Ga", 0.5004, 0.833, 0.0553], ["Ga", 0.4978, 0.3331, 0.0555], ["Ga", 0.6668, 0.6669, 0.0545], ["Ga", 0.8343, 0.0004, 0.0554], ["Ga", 0.6668, 0.165, 0.056], ["Ga", 0.836, 0.503, 0.0555], ["Ga", 0.0013, 0.8341, 0.0547], ["Ga", 0.0005, 0.334, 0.0554], ["N", 0.0, 0.5, 0.0685], ["N", 0.1667, 0.8333, 0.0685], ["N", 0.0, 0.0, 0.0685], ["N", 0.1667, 0.3333, 0.0685], ["N", 0.3333, 0.6667, 0.0685], ["N", 0.3333, 0.1667, 0.0685], ["N", 0.5, 0.5, 0.0685], ["N", 0.6667, 0.8333, 0.0685], ["N", 0.5, 0.0, 0.0685], ["N", 0.6667, 0.3333, 0.0685], ["N", 0.8333, 0.6667, 0.0685], ["N", 0.8333, 0.1667, 0.0685], ["Ga", 0.0, 0.5, 0.1099], ["Ga", 0.1667, 0.8333, 0.1099], ["Ga", 0.0, 0.0, 0.1099], ["Ga", 0.1667, 0.3333, 0.1099], ["Ga", 0.3333, 0.6667, 0.1099], ["Ga", 0.3333, 0.1667, 0.1099], ["Ga", 0.5, 0.5, 0.1099], ["Ga", 0.6667, 0.8333, 0.1099], ["Ga", 0.5, 0.0, 0.1099], ["Ga", 0.6667, 0.3333, 0.1099], ["Ga", 0.8333, 0.6667, 0.1099], ["Ga", 0.8333, 0.1667, 0.1099], ["N", 0.1667, 0.6667, 0.1234], ["N", 0.3333, 1.0, 0.1234], ["N", 0.1667, 0.1667, 0.1234], ["N", 0.3333, 0.5, 0.1234], ["N", 0.5, 0.8333, 0.1234], ["N", 0.5, 0.3333, 0.1234], ["N", 0.6667, 0.6667, 0.1234], ["N", 0.8333, 1.0, 0.1234], ["N", 0.6667, 0.1667, 0.1234], ["N", 0.8333, 0.5, 0.1234], ["N", 0.0, 0.8333, 0.1234], ["N", 1.0, 0.3333, 0.1234], ["Ga", 0.1667, 0.6667, 0.1648], ["Ga", 0.3333, 1.0, 0.1648], ["Ga", 0.1667, 0.1667, 0.1648], ["Ga", 0.3333, 0.5, 0.1648], ["Ga", 0.5, 0.8333, 0.1648], ["Ga", 0.5, 0.3333, 0.1648], ["Ga", 0.6667, 0.6667, 0.1648], ["Ga", 0.8333, 1.0, 0.1648], ["Ga", 0.6667, 0.1667, 0.1648], ["Ga", 0.8333, 0.5, 0.1648], ["Ga", 0.0, 0.8333, 0.1648], ["Ga", 1.0, 0.3333, 0.1648], ["N", 0.0, 0.5, 0.1784], ["N", 0.1667, 0.8333, 0.1784], ["N", 0.0, 0.0, 0.1784], ["N", 0.1667, 0.3333, 0.1784], ["N", 0.3333, 0.6667, 0.1784], ["N", 0.3333, 0.1667, 0.1784], ["N", 0.5, 0.5, 0.1784], ["N", 0.6667, 0.8333, 0.1784], ["N", 0.5, 0.0, 0.1784], ["N", 0.6667, 0.3333, 0.1784], ["N", 0.8333, 0.6667, 0.1784], ["N", 0.8333, 0.1667, 0.1784], ["Ga", 0.0, 0.5, 0.2198], ["Ga", 0.1667, 0.8333, 0.2198], ["Ga", 0.0, 0.0, 0.2198], ["Ga", 0.1667, 0.3333, 0.2198], ["Ga", 0.3333, 0.6667, 0.2198], ["Ga", 0.3333, 0.1667, 0.2198], ["Ga", 0.5, 0.5, 0.2198], ["Ga", 0.6667, 0.8333, 0.2198], ["Ga", 0.5, 0.0, 0.2198], ["Ga", 0.6667, 0.3333, 0.2198], ["Ga", 0.8333, 0.6667, 0.2198], ["Ga", 0.8333, 0.1667, 0.2198], ["N", 0.1667, 0.6667, 0.2333], ["N", 0.3333, 1.0, 0.2333], ["N", 0.1667, 0.1667, 0.2333], ["N", 0.3333, 0.5, 0.2333], ["N", 0.5, 0.8333, 0.2333], ["N", 0.5, 0.3333, 0.2333], ["N", 0.6667, 0.6667, 0.2333], ["N", 0.8333, 1.0, 0.2333], ["N", 0.6667, 0.1667, 0.2333], ["N", 0.8333, 0.5, 0.2333], ["N", 0.0, 0.8333, 0.2333], ["N", 1.0, 0.3333, 0.2333], ["H", 0.3333, 1.0, 0.2549], ["H", 0.1667, 0.1667, 0.2549], ["H", 0.3333, 0.5, 0.2549], ["H", 0.5, 0.8333, 0.2549], ["H", 0.6667, 0.6667, 0.2549], ["H", 0.6667, 0.1667, 0.2549], ["H", 0.8333, 0.5, 0.2549], ["H", 0.0, 0.8333, 0.2549], ["H", 1.0, 0.3333, 0.2549], ["O", 0.0147, 0.1599, 0.6799], ["Al", 0.7176, 0.369, 0.771], ["Al", 0.9784, 0.9906, 0.6899], ["O", 0.4222, 0.347, 0.6916], ["O", 0.3134, 0.1752, 0.9607], ["O", 0.7584, 0.393, 0.7345], ["O", 0.2857, 0.4802, 0.6787], ["O", 0.409, 0.1878, 0.8088], ["O", 0.1591, 0.3435, 0.6299], ["O", 0.4694, 0.484, 0.9616], ["O", 0.2266, 0.9704, 0.7732], ["O", 0.5306, 0.708, 0.9162], ["O", 0.0212, 0.0935, 0.8737], ["O", 0.626, 0.7787, 0.8633], ["O", 0.207, 0.8171, 0.9633], ["O", 0.6662, 0.7031, 0.7582], ["Sm", 0.3288, 0.7143, 0.8131], ["O", 0.5903, 0.523, 0.8652], ["O", 0.8148, 0.5243, 0.9031], ["Al", 0.3099, 0.4929, 0.6429], ["Sm", 0.5788, 0.1602, 0.8307], ["O", 0.998, 0.5761, 0.6318], ["O", 0.8259, 0.8605, 0.6753], ["Al", 0.9577, 0.9229, 0.8056], ["O", 0.2723, 0.3323, 0.8594], ["Al", 0.6745, 0.838, 0.8992], ["Al", 0.8073, 0.5009, 0.6472], ["O", 0.9323, 0.3706, 0.6864], ["O", 0.2395, 0.0285, 0.8748], ["O", 0.4505, 0.4601, 0.6331], ["O", 0.8502, 0.5283, 0.7856], ["Al", 0.3518, 0.1502, 0.773], ["O", 0.3215, 0.4565, 0.9194], ["Al", 0.4812, 0.9624, 0.6935], ["O", 0.998, 0.3662, 0.852], ["O", 0.9225, 0.9562, 0.7251], ["Al", 0.5456, 0.7101, 0.782], ["Al", 0.441, 0.5164, 0.6962], ["O", 0.9739, 0.0588, 0.7839], ["O", 0.2823, 0.2595, 0.7679], ["Al", 0.0046, 0.6918, 0.7805], ["O", 0.7663, 0.6232, 0.6298], ["O", 0.9497, 0.336, 0.9113], ["O", 0.3935, 0.9414, 0.8197], ["Al", 0.231, 0.9263, 0.8094], ["O", 0.1076, 0.9013, 0.9218], ["Sm", 0.4173, 0.5499, 0.8794], ["O", 0.8335, 0.8833, 0.833], ["Al", 0.6432, 0.4237, 0.8877], ["O", 0.3916, 0.8681, 0.7243], ["Sm", 0.097, 0.3538, 0.7065], ["O", 0.8634, 0.6721, 0.8501], ["Al", 0.7292, 0.6131, 0.7812], ["O", 0.2169, 0.1916, 0.9155], ["O", 0.6467, 0.7947, 0.6302], ["O", 0.3539, 0.1767, 0.6371], ["O", 0.3777, 0.0328, 0.6827], ["Al", 0.25, 0.0182, 0.6581], ["O", 0.0483, 0.7229, 0.7449], ["Al", 0.7213, 0.7208, 0.6538], ["O", 0.9016, 0.7712, 0.7862], ["O", 0.7136, 0.0065, 0.9106], ["Al", 0.9827, 0.3369, 0.9464], ["O", 0.7667, 0.3481, 0.6256], ["Al", 0.1595, 0.0577, 0.9401], ["Al", 0.361, 0.8409, 0.9471], ["O", 0.1022, 0.9514, 0.8257], ["O", 0.8242, 0.1782, 0.962], ["O", 0.1395, 0.7329, 0.8049], ["Al", 0.6921, 0.0193, 0.9465], ["Sm", 0.9937, 0.8791, 0.8692], ["O", 0.0038, 0.9978, 0.9609], ["Al", 0.3338, 0.6854, 0.7344], ["O", 0.6332, 0.1231, 0.6998], ["O", 0.67, 0.2079, 0.7878], ["O", 0.4505, 0.1331, 0.7456], ["O", 0.8281, 0.835, 0.9089], ["Al", 0.0267, 0.175, 0.6432], ["O", 0.5345, 0.9854, 0.6323], ["Al", 0.6903, 0.9132, 0.8354], ["Sm", 0.4201, 0.3982, 0.8068], ["Sm", 0.5656, 0.2748, 0.7115], ["O", 0.8968, 0.6211, 0.6751], ["O", 0.5931, 0.4269, 0.775], ["O", 0.1728, 0.8611, 0.6364], ["Sm", 0.5454, 0.9994, 0.7639], ["O", 0.9827, 0.4892, 0.9611], ["Sm", 0.6798, 0.8031, 0.7152], ["Al", 0.4233, 0.593, 0.9419], ["O", 0.2786, 0.5729, 0.8492], ["Al", 0.3712, 0.3307, 0.9329], ["O", 0.5255, 0.982, 0.9614], ["O", 0.6029, 0.624, 0.6806], ["Al", 0.1187, 0.2362, 0.7776], ["O", 0.0236, 0.2366, 0.7469], ["O", 0.4474, 0.6261, 0.7231], ["O", 0.3588, 0.6661, 0.6316], ["Al", 0.8508, 0.8503, 0.9455], ["O", 0.6908, 0.335, 0.8617], ["O", 0.1633, 0.3302, 0.8084], ["Sm", 0.2085, 0.9078, 0.723], ["O", 0.364, 0.6887, 0.9617], ["O", 0.5066, 0.3516, 0.9113], ["O", 0.1211, 0.329, 0.9626], ["Al", 0.2291, 0.8926, 0.8965], ["Al", 0.5153, 0.8256, 0.6442], ["O", 0.1618, 0.5483, 0.73], ["O", 0.6403, 0.366, 0.6656], ["Al", 0.0693, 0.7091, 0.6586], ["Al", 0.2044, 0.1721, 0.8784], ["O", 0.393, 0.5688, 0.7956], ["Sm", 0.9672, 0.5555, 0.7142], ["O", 0.5396, 0.8523, 0.6803], ["O", 0.8522, 0.7034, 0.9604], ["O", 0.1314, 0.9867, 0.6861], ["Sm", 0.8826, 0.1809, 0.8792], ["O", 0.1558, 0.7381, 0.6904], ["O", 0.7068, 0.0668, 0.8478], ["O", 0.0494, 0.0392, 0.6313], ["O", 0.6343, 0.6217, 0.8111], ["O", 0.0867, 0.7259, 0.8852], ["Al", 0.8956, 0.0552, 0.7503], ["Al", 0.7078, 0.6725, 0.8446], ["Sm", 0.7573, 0.213, 0.6622], ["Sm", 0.9257, 0.5203, 0.8638], ["O", 0.5887, 0.8556, 0.8052], ["O", 0.355, 0.8676, 0.912], ["O", 0.7154, 0.985, 0.7459], ["O", 0.7155, 0.878, 0.9616], ["Al", 0.472, 0.3385, 0.6558], ["Al", 0.1605, 0.3916, 0.8417], ["O", 0.8681, 0.1561, 0.6312], ["Sm", 0.9841, 0.6539, 0.9305], ["O", 0.4168, 0.7634, 0.7672]]}, "structure_after_r2scan": {"lattice_angstrom": [[9.567, 5.524, 0.0], [-9.567, 5.524, 0.0], [0.0, 0.0, 47.269]], "sites_fractional": [["Ga", 0.9933, 0.5033, 0.5956], ["Ga", 0.1627, 0.8313, 0.5962], ["Ga", 0.0013, 0.9978, 0.5933], ["Ga", 0.1594, 0.3287, 0.5896], ["Ga", 0.3327, 0.6667, 0.5907], ["Ga", 0.3323, 0.1652, 0.5954], ["Ga", 0.4971, 0.4945, 0.5932], ["Ga", 0.6661, 0.8289, 0.5914], ["Ga", 0.5008, 0.9968, 0.5939], ["Ga", 0.6747, 0.3293, 0.5915], ["Ga", 0.823, 0.6585, 0.592], ["Ga", 0.8309, 0.1637, 0.5927], ["N", 0.1653, 0.6678, 0.5808], ["N", 0.331, 0.9975, 0.5818], ["N", 0.1699, 0.1663, 0.579], ["N", 0.3308, 0.4968, 0.5793], ["N", 0.4998, 0.8312, 0.5787], ["N", 0.5023, 0.329, 0.5813], ["N", 0.659, 0.6601, 0.5784], ["N", 0.8334, 0.9959, 0.5793], ["N", 0.6641, 0.1589, 0.5787], ["N", 0.8329, 0.5012, 0.5779], ["N", 0.9954, 0.8273, 0.5811], ["N", 0.9948, 0.3368, 0.5797], ["Ga", 0.1654, 0.6669, 0.5393], ["Ga", 0.3329, 0.9995, 0.5398], ["Ga", 0.1676, 0.1662, 0.5383], ["Ga", 0.3336, 0.5, 0.5381], ["Ga", 0.5004, 0.8338, 0.5381], ["Ga", 0.5001, 0.3323, 0.5392], ["Ga", 0.6657, 0.6657, 0.5379], ["Ga", 0.8337, 0.9996, 0.5385], ["Ga", 0.6662, 0.1651, 0.5382], ["Ga", 0.834, 0.5005, 0.5379], ["Ga", 0.9996, 0.8324, 0.5393], ["Ga", 0.9983, 0.3346, 0.5386], ["N", 0.0, 0.5, 0.5251], ["N", 0.1667, 0.8333, 0.5251], ["N", 0.0, 0.0, 0.5251], ["N", 0.1667, 0.3333, 0.5251], ["N", 0.3333, 0.6667, 0.5251], ["N", 0.3333, 0.1667, 0.5251], ["N", 0.5, 0.5, 0.5251], ["N", 0.6667, 0.8333, 0.5251], ["N", 0.5, 0.0, 0.5251], ["N", 0.6667, 0.3333, 0.5251], ["N", 0.8333, 0.6667, 0.5251], ["N", 0.8333, 0.1667, 0.5251], ["Ga", 0.0, 0.5, 0.4837], ["Ga", 0.1667, 0.8333, 0.4837], ["Ga", 0.0, 0.0, 0.4837], ["Ga", 0.1667, 0.3333, 0.4837], ["Ga", 0.3333, 0.6667, 0.4837], ["Ga", 0.3333, 0.1667, 0.4837], ["Ga", 0.5, 0.5, 0.4837], ["Ga", 0.6667, 0.8333, 0.4837], ["Ga", 0.5, 0.0, 0.4837], ["Ga", 0.6667, 0.3333, 0.4837], ["Ga", 0.8333, 0.6667, 0.4837], ["Ga", 0.8333, 0.1667, 0.4837], ["N", 0.1667, 0.6667, 0.4701], ["N", 0.3333, 1.0, 0.4701], ["N", 0.1667, 0.1667, 0.4701], ["N", 0.3333, 0.5, 0.4701], ["N", 0.5, 0.8333, 0.4701], ["N", 0.5, 0.3333, 0.4701], ["N", 0.6667, 0.6667, 0.4701], ["N", 0.8333, 1.0, 0.4701], ["N", 0.6667, 0.1667, 0.4701], ["N", 0.8333, 0.5, 0.4701], ["N", 0.0, 0.8333, 0.4701], ["N", 1.0, 0.3333, 0.4701], ["Ga", 0.1667, 0.6667, 0.4287], ["Ga", 0.3333, 1.0, 0.4287], ["Ga", 0.1667, 0.1667, 0.4287], ["Ga", 0.3333, 0.5, 0.4287], ["Ga", 0.5, 0.8333, 0.4287], ["Ga", 0.5, 0.3333, 0.4287], ["Ga", 0.6667, 0.6667, 0.4287], ["Ga", 0.8333, 1.0, 0.4287], ["Ga", 0.6667, 0.1667, 0.4287], ["Ga", 0.8333, 0.5, 0.4287], ["Ga", 0.0, 0.8333, 0.4287], ["Ga", 1.0, 0.3333, 0.4287], ["N", 0.0, 0.5, 0.4152], ["N", 0.1667, 0.8333, 0.4152], ["N", 0.0, 0.0, 0.4152], ["N", 0.1667, 0.3333, 0.4152], ["N", 0.3333, 0.6667, 0.4152], ["N", 0.3333, 0.1667, 0.4152], ["N", 0.5, 0.5, 0.4152], ["N", 0.6667, 0.8333, 0.4152], ["N", 0.5, 0.0, 0.4152], ["N", 0.6667, 0.3333, 0.4152], ["N", 0.8333, 0.6667, 0.4152], ["N", 0.8333, 0.1667, 0.4152], ["Ga", 0.0, 0.5, 0.3738], ["Ga", 0.1667, 0.8333, 0.3738], ["Ga", 0.0, 0.0, 0.3738], ["Ga", 0.1667, 0.3333, 0.3738], ["Ga", 0.3333, 0.6667, 0.3738], ["Ga", 0.3333, 0.1667, 0.3738], ["Ga", 0.5, 0.5, 0.3738], ["Ga", 0.6667, 0.8333, 0.3738], ["Ga", 0.5, 0.0, 0.3738], ["Ga", 0.6667, 0.3333, 0.3738], ["Ga", 0.8333, 0.6667, 0.3738], ["Ga", 0.8333, 0.1667, 0.3738], ["N", 0.1667, 0.6667, 0.3603], ["N", 0.3333, 1.0, 0.3603], ["N", 0.1667, 0.1667, 0.3603], ["N", 0.3333, 0.5, 0.3603], ["N", 0.5, 0.8333, 0.3603], ["N", 0.5, 0.3333, 0.3603], ["N", 0.6667, 0.6667, 0.3603], ["N", 0.8333, 1.0, 0.3603], ["N", 0.6667, 0.1667, 0.3603], ["N", 0.8333, 0.5, 0.3603], ["N", 0.0, 0.8333, 0.3603], ["N", 1.0, 0.3333, 0.3603], ["H", 0.3333, 1.0, 0.3387], ["H", 0.1667, 0.1667, 0.3387], ["H", 0.3333, 0.5, 0.3387], ["H", 0.5, 0.8333, 0.3387], ["H", 0.6667, 0.6667, 0.3387], ["H", 0.6667, 0.1667, 0.3387], ["H", 0.8333, 0.5, 0.3387], ["H", 0.0, 0.8333, 0.3387], ["H", 1.0, 0.3333, 0.3387], ["Ga", 0.0017, 0.5032, 0.0011], ["Ga", 0.1715, 0.835, 0.9997], ["Ga", 0.0047, 0.0055, 0.9995], ["Ga", 0.1625, 0.3351, 0.9991], ["Ga", 0.3322, 0.6673, 0.0007], ["Ga", 0.3314, 0.1688, 0.9983], ["Ga", 0.4973, 0.5012, 0.9992], ["Ga", 0.6708, 0.8383, 0.0008], ["Ga", 0.5006, 0.0003, 0.0006], ["Ga", 0.6686, 0.3369, 0.0065], ["Ga", 0.837, 0.6734, 0.9983], ["Ga", 0.839, 0.1725, 0.0011], ["N", 0.1677, 0.6679, 0.0145], ["N", 0.3377, 0.0062, 0.0133], ["N", 0.1681, 0.1706, 0.0135], ["N", 0.3314, 0.5007, 0.0137], ["N", 0.5024, 0.8348, 0.014], ["N", 0.4997, 0.3349, 0.0129], ["N", 0.6672, 0.6683, 0.0126], ["N", 0.8382, 0.0051, 0.014], ["N", 0.6673, 0.1683, 0.0137], ["N", 0.8334, 0.5063, 0.0136], ["N", 0.0046, 0.8374, 0.0132], ["N", 0.998, 0.3366, 0.0153], ["Ga", 0.1672, 0.6671, 0.0552], ["Ga", 0.3335, 0.0009, 0.0545], ["Ga", 0.1663, 0.1672, 0.0544], ["Ga", 0.3322, 0.4998, 0.0546], ["Ga", 0.5002, 0.8329, 0.055], ["Ga", 0.4976, 0.3332, 0.0551], ["Ga", 0.6668, 0.6668, 0.0542], ["Ga", 0.8348, 0.0008, 0.055], ["Ga", 0.6668, 0.1652, 0.0556], ["Ga", 0.8353, 0.503, 0.0554], ["Ga", 0.001, 0.8343, 0.0543], ["Ga", 0.0004, 0.3338, 0.0554], ["N", 0.0, 0.5, 0.0685], ["N", 0.1667, 0.8333, 0.0685], ["N", 0.0, 0.0, 0.0685], ["N", 0.1667, 0.3333, 0.0685], ["N", 0.3333, 0.6667, 0.0685], ["N", 0.3333, 0.1667, 0.0685], ["N", 0.5, 0.5, 0.0685], ["N", 0.6667, 0.8333, 0.0685], ["N", 0.5, 0.0, 0.0685], ["N", 0.6667, 0.3333, 0.0685], ["N", 0.8333, 0.6667, 0.0685], ["N", 0.8333, 0.1667, 0.0685], ["Ga", 0.0, 0.5, 0.1099], ["Ga", 0.1667, 0.8333, 0.1099], ["Ga", 0.0, 0.0, 0.1099], ["Ga", 0.1667, 0.3333, 0.1099], ["Ga", 0.3333, 0.6667, 0.1099], ["Ga", 0.3333, 0.1667, 0.1099], ["Ga", 0.5, 0.5, 0.1099], ["Ga", 0.6667, 0.8333, 0.1099], ["Ga", 0.5, 0.0, 0.1099], ["Ga", 0.6667, 0.3333, 0.1099], ["Ga", 0.8333, 0.6667, 0.1099], ["Ga", 0.8333, 0.1667, 0.1099], ["N", 0.1667, 0.6667, 0.1234], ["N", 0.3333, 1.0, 0.1234], ["N", 0.1667, 0.1667, 0.1234], ["N", 0.3333, 0.5, 0.1234], ["N", 0.5, 0.8333, 0.1234], ["N", 0.5, 0.3333, 0.1234], ["N", 0.6667, 0.6667, 0.1234], ["N", 0.8333, 1.0, 0.1234], ["N", 0.6667, 0.1667, 0.1234], ["N", 0.8333, 0.5, 0.1234], ["N", 0.0, 0.8333, 0.1234], ["N", 1.0, 0.3333, 0.1234], ["Ga", 0.1667, 0.6667, 0.1648], ["Ga", 0.3333, 1.0, 0.1648], ["Ga", 0.1667, 0.1667, 0.1648], ["Ga", 0.3333, 0.5, 0.1648], ["Ga", 0.5, 0.8333, 0.1648], ["Ga", 0.5, 0.3333, 0.1648], ["Ga", 0.6667, 0.6667, 0.1648], ["Ga", 0.8333, 1.0, 0.1648], ["Ga", 0.6667, 0.1667, 0.1648], ["Ga", 0.8333, 0.5, 0.1648], ["Ga", 0.0, 0.8333, 0.1648], ["Ga", 1.0, 0.3333, 0.1648], ["N", 0.0, 0.5, 0.1784], ["N", 0.1667, 0.8333, 0.1784], ["N", 0.0, 0.0, 0.1784], ["N", 0.1667, 0.3333, 0.1784], ["N", 0.3333, 0.6667, 0.1784], ["N", 0.3333, 0.1667, 0.1784], ["N", 0.5, 0.5, 0.1784], ["N", 0.6667, 0.8333, 0.1784], ["N", 0.5, 0.0, 0.1784], ["N", 0.6667, 0.3333, 0.1784], ["N", 0.8333, 0.6667, 0.1784], ["N", 0.8333, 0.1667, 0.1784], ["Ga", 0.0, 0.5, 0.2198], ["Ga", 0.1667, 0.8333, 0.2198], ["Ga", 0.0, 0.0, 0.2198], ["Ga", 0.1667, 0.3333, 0.2198], ["Ga", 0.3333, 0.6667, 0.2198], ["Ga", 0.3333, 0.1667, 0.2198], ["Ga", 0.5, 0.5, 0.2198], ["Ga", 0.6667, 0.8333, 0.2198], ["Ga", 0.5, 0.0, 0.2198], ["Ga", 0.6667, 0.3333, 0.2198], ["Ga", 0.8333, 0.6667, 0.2198], ["Ga", 0.8333, 0.1667, 0.2198], ["N", 0.1667, 0.6667, 0.2333], ["N", 0.3333, 1.0, 0.2333], ["N", 0.1667, 0.1667, 0.2333], ["N", 0.3333, 0.5, 0.2333], ["N", 0.5, 0.8333, 0.2333], ["N", 0.5, 0.3333, 0.2333], ["N", 0.6667, 0.6667, 0.2333], ["N", 0.8333, 1.0, 0.2333], ["N", 0.6667, 0.1667, 0.2333], ["N", 0.8333, 0.5, 0.2333], ["N", 0.0, 0.8333, 0.2333], ["N", 1.0, 0.3333, 0.2333], ["H", 0.3333, 1.0, 0.2549], ["H", 0.1667, 0.1667, 0.2549], ["H", 0.3333, 0.5, 0.2549], ["H", 0.5, 0.8333, 0.2549], ["H", 0.6667, 0.6667, 0.2549], ["H", 0.6667, 0.1667, 0.2549], ["H", 0.8333, 0.5, 0.2549], ["H", 0.0, 0.8333, 0.2549], ["H", 1.0, 0.3333, 0.2549], ["O", 0.9877, 0.1426, 0.6791], ["Al", 0.6851, 0.3584, 0.772], ["Al", 0.9656, 0.9784, 0.6893], ["O", 0.3935, 0.3331, 0.6891], ["O", 0.3112, 0.1733, 0.96], ["O", 0.725, 0.3754, 0.7356], ["O", 0.271, 0.4792, 0.6766], ["O", 0.3758, 0.1665, 0.8149], ["O", 0.1475, 0.3331, 0.6293], ["O", 0.4638, 0.4857, 0.9614], ["O", 0.2326, 0.9368, 0.7875], ["O", 0.5078, 0.711, 0.9168], ["O", 0.007, 0.0943, 0.8767], ["O", 0.6008, 0.7761, 0.8641], ["O", 0.2087, 0.8326, 0.9627], ["O", 0.6352, 0.6923, 0.7605], ["Sm", 0.2868, 0.7252, 0.8146], ["O", 0.5642, 0.5177, 0.8646], ["O", 0.8126, 0.5444, 0.9001], ["Al", 0.2987, 0.4848, 0.6413], ["Sm", 0.5708, 0.1551, 0.8348], ["O", 0.987, 0.5659, 0.6319], ["O", 0.8146, 0.8445, 0.6753], ["Al", 0.9297, 0.911, 0.8072], ["O", 0.2478, 0.33, 0.8569], ["Al", 0.6531, 0.8375, 0.9], ["Al", 0.7923, 0.4859, 0.6478], ["O", 0.9111, 0.3604, 0.6868], ["O", 0.2369, 0.038, 0.8692], ["O", 0.4374, 0.449, 0.6317], ["O", 0.8157, 0.5202, 0.7845], ["Al", 0.324, 0.1138, 0.7779], ["O", 0.3163, 0.4497, 0.9187], ["Al", 0.4611, 0.944, 0.6942], ["O", 0.9621, 0.3379, 0.8472], ["O", 0.923, 0.9401, 0.7253], ["Al", 0.5222, 0.7042, 0.7872], ["Al", 0.4209, 0.5048, 0.6941], ["O", 0.9485, 0.0436, 0.7843], ["O", 0.252, 0.2185, 0.7707], ["Al", 0.9804, 0.6808, 0.7843], ["O", 0.7525, 0.6088, 0.6291], ["O", 0.9651, 0.3715, 0.9125], ["O", 0.3589, 0.93, 0.8389], ["Al", 0.2452, 0.9908, 0.8268], ["O", 0.1061, 0.9033, 0.9174], ["Sm", 0.3872, 0.5575, 0.8773], ["O", 0.8039, 0.874, 0.8337], ["Al", 0.641, 0.4353, 0.8865], ["O", 0.3703, 0.8458, 0.7239], ["Sm", 0.0839, 0.3453, 0.7062], ["O", 0.8365, 0.668, 0.8488], ["Al", 0.7042, 0.6051, 0.7818], ["O", 0.2242, 0.1883, 0.9137], ["O", 0.6391, 0.7869, 0.6299], ["O", 0.3451, 0.166, 0.6359], ["O", 0.3683, 0.0217, 0.6812], ["Al", 0.2401, 0.0085, 0.6573], ["O", 0.037, 0.7155, 0.7491], ["Al", 0.7095, 0.7074, 0.6535], ["O", 0.8789, 0.7636, 0.7871], ["O", 0.6968, 0.0059, 0.9117], ["Al", 0.9837, 0.3427, 0.9474], ["O", 0.7542, 0.3366, 0.6259], ["Al", 0.161, 0.0529, 0.9384], ["Al", 0.356, 0.8437, 0.9458], ["O", 0.072, 0.9537, 0.8282], ["O", 0.824, 0.1788, 0.9616], ["O", 0.061, 0.6493, 0.8126], ["Al", 0.6873, 0.0178, 0.9476], ["Sm", 0.9669, 0.867, 0.8724], ["O", 0.0039, 0.9928, 0.9597], ["Al", 0.3151, 0.6679, 0.7355], ["O", 0.6074, 0.1024, 0.7046], ["O", 0.6344, 0.1965, 0.7882], ["O", 0.3998, 0.0974, 0.7462], ["O", 0.8043, 0.8309, 0.9097], ["Al", 0.013, 0.1645, 0.6428], ["O", 0.5268, 0.9765, 0.6314], ["Al", 0.6679, 0.9107, 0.8364], ["Sm", 0.3922, 0.3893, 0.8087], ["Sm", 0.5277, 0.2533, 0.7128], ["O", 0.8796, 0.6103, 0.6748], ["O", 0.5602, 0.4138, 0.776], ["O", 0.1607, 0.85, 0.6361], ["Sm", 0.5367, 0.9894, 0.7616], ["O", 0.9792, 0.4874, 0.9632], ["Sm", 0.6618, 0.7845, 0.716], ["Al", 0.4092, 0.5869, 0.9417], ["O", 0.2184, 0.563, 0.8507], ["Al", 0.3741, 0.3293, 0.9315], ["O", 0.5203, 0.9802, 0.9614], ["O", 0.5836, 0.6078, 0.6788], ["Al", 0.0961, 0.2154, 0.778], ["O", 0.013, 0.2181, 0.746], ["O", 0.4223, 0.6027, 0.7225], ["O", 0.3524, 0.6596, 0.6303], ["Al", 0.8445, 0.8448, 0.9455], ["O", 0.6846, 0.342, 0.8612], ["O", 0.1442, 0.3265, 0.8058], ["Sm", 0.1877, 0.8991, 0.724], ["O", 0.3488, 0.6846, 0.9613], ["O", 0.5172, 0.3524, 0.9127], ["O", 0.1195, 0.3275, 0.9625], ["Al", 0.2314, 0.8969, 0.8908], ["Al", 0.5068, 0.8174, 0.6437], ["O", 0.1416, 0.5367, 0.7315], ["O", 0.6226, 0.353, 0.6656], ["Al", 0.0528, 0.6978, 0.6589], ["Al", 0.1896, 0.174, 0.8772], ["O", 0.3722, 0.5768, 0.8053], ["Sm", 0.941, 0.5431, 0.7169], ["O", 0.5284, 0.8444, 0.6796], ["O", 0.8514, 0.7007, 0.9599], ["O", 0.1238, 0.9867, 0.6845], ["Sm", 0.8726, 0.1897, 0.8821], ["O", 0.1362, 0.7309, 0.6909], ["O", 0.6933, 0.061, 0.8515], ["O", 0.0397, 0.0322, 0.6305], ["O", 0.6114, 0.6218, 0.811], ["O", 0.0888, 0.7346, 0.8798], ["Al", 0.8866, 0.0378, 0.7492], ["Al", 0.683, 0.6699, 0.8447], ["Sm", 0.7336, 0.1894, 0.6638], ["Sm", 0.9392, 0.5365, 0.8539], ["O", 0.574, 0.8705, 0.8051], ["O", 0.3461, 0.8692, 0.9106], ["O", 0.7114, 0.9772, 0.743], ["O", 0.7134, 0.8782, 0.9621], ["Al", 0.458, 0.3281, 0.6547], ["Al", 0.1322, 0.3862, 0.8387], ["O", 0.8568, 0.1475, 0.6303], ["Sm", 0.9875, 0.6391, 0.9268], ["O", 0.3984, 0.7459, 0.7679]]}, "definitions": "The barrier for holes is the channel's valence edge less the insulator's, and that for electrons is the insulator's conduction edge less the channel's. By our own rule, the glass's valence edge passes over one filled level for every 20 anions, which in oxides usually puts it 0.2 to 0.7 eV under the highest, and with nitrogen can put it further. Its conduction edge passes over up to as many empty levels that are spread over fewer than ten atoms.", "run_times": ["r²SCAN and HSE06 on the channel's crystal in our DFT code (4 atoms): 11 s on 16 vCPUs (Intel Xeon).", "melt, quench and vibrations of the glass with PET-MAD, 6 runs (115 atoms): 1,391 to 3,081 s each on 4 vCPUs (AMD EPYC, Intel Xeon).", "r²SCAN relaxation of the glass in our DFT code, 6 runs (115 atoms): 122 to 533 s each on 16 vCPUs (AMD EPYC, Intel Xeon).", "levels of the glass in our DFT code, once with HSE06 and twice with dielectric-dependent PBE0, 6 runs (115 atoms): 347 to 653 s each on 16 vCPUs (Intel Xeon).", "melt and quench of the insulator on the channel with PET-MAD, 10 runs (302 atoms): 640 to 1,738 s each on 16 vCPUs (AMD EPYC, Intel Xeon).", "r²SCAN relaxation of the stack in our DFT code, 10 runs (392 atoms): 414 to 1,351 s each on 16 vCPUs (Intel Xeon)."]}